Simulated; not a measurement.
{"reaction": "GaMe2(CF3) → GaMe(CF3) + Me", "what": "Loss of Me from dimethyl(trifluoromethyl)gallium as a radical, in the gas", "ligands": {"Me": "methyl", "CF3": "trifluoromethyl"}, "about": "Each species is calculated as one uncharged molecule in vacuum, in its lowest form found, whatever its form in a real solid, liquid or vapour. Molecules are chosen to fill series, and some have never been made.", "series": ["Loss of Me from MMe2(CF3) as a radical, in the gas", "Loss of X from Ga(CF3)X2 as a radical, in the gas", "Loss of Me from GaMe2Z as a radical, in the gas"], "method": {"program": "The DFT code, in Gaussian basis sets, with all electrons and scalar relativity (X2C).", "structures": "Shapes, conformers and spins were searched with the learned potential OrbMol-v2. The lowest few of each spin were then relaxed in PBE0-D3(BJ), which also gave the harmonic vibrations. That used x2c-TZVPPall on C and H, and the energies' basis on other atoms.", "energies": "Single points on those structures, each with a search for lower electronic states, in x2c-TZVPPall (quadruple zeta from K on) with added diffuse functions, and with no counterpoise correction. Open shells are unrestricted, and so is a singlet where that lowers it. Each species has the spin that is lowest in ωB97M-V, which is the main method. ωB97M(2) is a double hybrid.", "CCSD(T)": "On restricted Hartree–Fock orbitals, in x2c-TZVPPall, plus MP2's change on going to x2c-QZVPPall with added diffuse functions. Hf to Hg instead have cc-pwCVTZ-PP and cc-pwCVQZ-PP, with core potentials. The valence is correlated, with any shells just under it, and the rest is frozen. It isn't extrapolated to a complete basis.", "thermal_terms": "An ideal gas at 1 bar, of rigid rotors with PBE0-D3(BJ)'s unscaled harmonic vibrations. The entropy of modes under about 100 cm⁻¹ is damped by Grimme's formula. Only one conformer counts, so entropies and free energies of floppy molecules are rough. All the methods share these terms, and the spin–orbit shift.", "charges_and_bond_orders": "Intrinsic charges and spin populations come from the DFT code's own form of intrinsic atomic orbitals, and bond orders are Wiberg–Mayer indices in similar orbitals.", "spin_orbit_coupling": "Only degenerate radicals' first-order lowering is counted, from their PBE0 orbitals, or for a free atom from the DFT code's built-in PBE atom."}, "check_against_measurements": "This reaction counts as unchecked, as the check had too few cases like it. On 36 measured main-group bond enthalpies (nearly all to H, halogens or alkyls, and none of them to Ga or In), ωB97M-V is off by a mean of 10 kJ/mol (3.1%), and passes the marks that were set beforehand.", "check_of_the_search": "Of 139 random reactions that were searched again, with 2.5 times the effort and other random starts, 0 of 263 species and 2 of 32 saddles came out over 4 kJ/mol lower. The largest fall in a barrier was 41 kJ/mol (13%). The reaction enthalpies moved by a mean of 0.1 kJ/mol (0.04%). That leaves out 1 whose repeat hadn't ended.", "products_less_reactants": {"enthalpy_at_298_K_kJ_per_mol": {"ωB97M-V": 322.3, "PBE0-D3(BJ)": 311.9, "r²SCAN-D4": 296.7, "ωB97M(2)": 327.1, "CCSD(T)": 325.0}, "agreement": "The 5 values agree on its sign. They span 30 kJ/mol, or 9% of ωB97M-V's.", "its_parts_kJ_per_mol": {"ωB97M-V electronic energy": 336.1, "spin–orbit shift": 0.0, "PBE0-D3(BJ) zero-point energy": -17.7, "heating to 298 K": 3.8}, "PBE0-D3(BJ)_entropy_at_298_K_J_per_mol_K": 152, "ωB97M-V_Gibbs_energy_at_1_bar_kJ_per_mol": {"298 K": 277, "500 K": 244, "700 K": 212}, "D3(BJ)_dispersion's_part_of_PBE0's_value_kJ_per_mol": 4.9}, "the_broken_bond_in_PBE0-D3(BJ)": {"ligand": "Me", "distances_Å": {"Ga–C": 1.946}, "bond_order": 0.9, "relaxed_force_constant_N_per_m": 241, "ligand's_intrinsic_charge_e": -0.28, "ligand's_Bader_charge_e": -0.39, "electronic_energy_to_part_the_unrelaxed_fragments_kJ_per_mol": 362, "their_relaxation_afterwards_kJ_per_mol": {"the rest": -3, "the ligand": -35}}, "ceilings_on_the_rate": {"method": "A rough ceiling, as no path was searched: the equilibrium constant, times the rate at which the two products would rejoin if every collision of hard spheres 5 Å across did so, and at most kT/h. A barrier to rejoining, a change of spin or the need to line up makes the real rate lower, perhaps by powers of ten. It's the forward rate alone, in the high-pressure limit, so a small molecule at a reactor's pressure can be far slower, and a surface far faster. The rates aren't checked against measurements, and an error of 10 kJ/mol changes one 8-fold at 300 °C. The methods share their entropies, whose error can be tenfold too, and isn't in the spread.", "200 °C": {"log10_of_the_rate_per_s": {"ωB97M-V": -17.4, "PBE0-D3(BJ)": -16.3, "r²SCAN-D4": -14.6, "ωB97M(2)": -18.0, "CCSD(T)": -17.7}, "spread_across_methods_in_powers_of_ten": 3.4, "in_ωB97M-V": {"set_by": "the products' parting", "ΔH_kJ_per_mol": 322, "log10_of_the_prefactor_of_exp(−ΔH/RT)_per_s": 18.1}}, "300 °C": {"log10_of_the_rate_per_s": {"ωB97M-V": -11.2, "PBE0-D3(BJ)": -10.3, "r²SCAN-D4": -8.9, "ωB97M(2)": -11.7, "CCSD(T)": -11.5}, "spread_across_methods_in_powers_of_ten": 2.8, "in_ωB97M-V": {"set_by": "the products' parting", "ΔH_kJ_per_mol": 322, "log10_of_the_prefactor_of_exp(−ΔH/RT)_per_s": 18.1}}, "400 °C": {"log10_of_the_rate_per_s": {"ωB97M-V": -6.8, "PBE0-D3(BJ)": -6.0, "r²SCAN-D4": -4.9, "ωB97M(2)": -7.2, "CCSD(T)": -7.1}, "spread_across_methods_in_powers_of_ten": 2.4, "in_ωB97M-V": {"set_by": "the products' parting", "ΔH_kJ_per_mol": 321, "log10_of_the_prefactor_of_exp(−ΔH/RT)_per_s": 18.1}}}, "species": [{"species": "GaMe2(CF3)", "name": "dimethyl(trifluoromethyl)gallium", "formula": "C3H6F3Ga", "spin": "singlet", "starts_relaxed": {"by the learned potential": 16, "by DFT, until clearly higher": 2}, "in_PBE0-D3(BJ)": {"bonds_to_the_centre": [{"ligand": "Me", "count": 2, "distances_Å": {"Ga–C": 1.945}, "bond_order": 0.9, "relaxed_force_constant_N_per_m": 242, "ligand's_intrinsic_charge_e": -0.28}, {"ligand": "CF3", "count": 1, "distances_Å": {"Ga–C": 2.037}, "bond_order": 0.75, "relaxed_force_constant_N_per_m": 191, "ligand's_intrinsic_charge_e": -0.34}], "angles_degrees": {"C–Ga–C": [114, 116, 130]}, "centre's_charge_e": {"intrinsic": 0.89, "Bader": 1.34}, "dipole_moment_D": 3.22, "highest_filled_level_eV": -8.05, "orbital_gap_eV": 6.7, "zero_point_energy_kJ_per_mol": 222.3, "entropy_at_298_K_J_per_mol_K": 423, "strongest_harmonic_infrared_bands_[cm⁻¹,km/mol]": [[610, 39], [784, 81], [1066, 228], [1092, 206], [1190, 161]], "atoms_Å": "Ga 0.000 0.000 0.000; C -1.816 -0.676 -0.172; H -1.894 -1.630 0.356; H -2.052 -0.871 -1.220; H -2.554 0.010 0.242; C 0.676 1.495 1.047; H -0.116 2.025 1.576; H 1.198 2.198 0.394; H 1.406 1.132 1.774; F 1.014 -2.178 -1.575; C 1.422 -0.993 -1.069; F 2.536 -1.261 -0.349; F 1.833 -0.256 -2.133"}}, {"species": "GaMe(CF3)", "name": "methyl(trifluoromethyl)gallium", "formula": "C2H3F3Ga", "spin": "doublet", "⟨S²⟩_in_ωB97M-V": 0.753, "starts_relaxed": {"by the learned potential": 16, "by DFT, until clearly higher": 2}, "in_PBE0-D3(BJ)": {"bonds_to_the_centre": [{"ligand": "Me", "count": 1, "distances_Å": {"Ga–C": 1.977}, "bond_order": 0.94, "relaxed_force_constant_N_per_m": 197, "ligand's_intrinsic_charge_e": -0.25}, {"ligand": "CF3", "count": 1, "distances_Å": {"Ga–C": 2.071}, "bond_order": 0.77, "relaxed_force_constant_N_per_m": 160, "ligand's_intrinsic_charge_e": -0.3}], "angles_degrees": {"C–Ga–C": [114]}, "centre's_charge_e": {"intrinsic": 0.55, "Bader": 0.86}, "centre's_intrinsic_spin_population": 0.74, "dipole_moment_D": 2.8, "highest_filled_level_eV": -5.96, "orbital_gap_eV": 3.09, "zero_point_energy_kJ_per_mol": 126.4, "entropy_at_298_K_J_per_mol_K": 381, "strongest_harmonic_infrared_bands_[cm⁻¹,km/mol]": [[533, 26], [730, 27], [1078, 259], [1108, 190], [1144, 282]], "atoms_Å": "Ga 0.000 0.000 0.000; C 0.537 0.861 -1.697; H -0.039 1.784 -1.805; H 0.371 0.221 -2.560; H 1.596 1.120 -1.626; F 1.617 1.455 1.833; C 0.303 1.165 1.686; F -0.340 2.351 1.574; F -0.099 0.622 2.845"}}, {"species": "Me", "name": "methyl radical", "formula": "CH3", "smiles": "[CH3]", "spin": "doublet", "⟨S²⟩_in_ωB97M-V": 0.753}], "run_times": ["search over shapes, conformers and spins, with the learned potential OrbMol-v2, 3 runs (4 to 13 atoms): 14 to 41 s each on 4 vCPUs (AMD EPYC).", "PBE0-D3(BJ) relaxations and vibrations, in the DFT code (13 atoms): 159 s on 8 vCPUs (AMD EPYC).", "single points in four functionals, with PBE0's charges and bond orders, in the DFT code (13 atoms): 71 s on 8 vCPUs (AMD EPYC).", "PBE0-D3(BJ) relaxations and vibrations, in the DFT code, 2 runs (4 to 9 atoms): 14 to 322 s each on 4 vCPUs (AMD EPYC, Intel Xeon).", "single points in four functionals, with PBE0's charges and bond orders, in the DFT code, 2 runs (4 to 9 atoms): 15 to 71 s each on 4 vCPUs (AMD EPYC).", "CCSD(T) in a triple-zeta basis, and MP2 in a quadruple-zeta one, in the DFT code, 2 runs (9 to 13 atoms): 128 to 232 s each on 16 vCPUs (AMD EPYC).", "CCSD(T) in a triple-zeta basis, and MP2 in a quadruple-zeta one, in the DFT code (4 atoms): 4 s on 4 vCPUs (AMD EPYC).", "PBE0-D3(BJ) single points of the two unrelaxed fragments, in the DFT code (9 atoms): 7 s on 4 vCPUs (AMD EPYC)."]}